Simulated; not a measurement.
{"formula": "Mn2Ni5Sn", "space_group": "Pbam", "property": "electric field gradients and quadrupole couplings", "method": {"name": "r²SCAN", "program": "our DFT code", "known_error": "In our tests on 74 crystals, none a known magnet or with a U, 83 quadrupole couplings lay typically 10% from the measured ones, but small ones can be far off, and in four salts with nearly degenerate d orbitals Fe's Mössbauer splittings were mostly 1.6 to 3 times too large."}, "notes": ["The gradients are for atoms at rest. Vzz is the tensor's principal value of largest size. A coupling is the size of eQVzz/h, for the isotope's tabulated quadrupole moment Q (Stone, IAEA, INDC(NDS)-0833, 2021). A site's number counts its element's sites in the structure's order.", "Spin–orbit coupling is left out, which can move the gradients at and beside Sn. In our tests it moved some heavy elements' by next to nothing, and Bi's in Bi₂Se₃ by over half.", "The gradients are those of the magnetic state, whose order, uneven filling of the orbitals or slight distortion can give a site a gradient or an asymmetry that the structure's symmetry forbids. Where it makes a site's atoms differ, the largest is given. An NQR line leaves out the hyperfine field of that order, which would split it.", "The remaining notes are on the crystal's structure and ground state.", "r²SCAN can give a metal moments that are too large, or that the real one lacks, and can choose the wrong order."], "caution": "Some of these results are doubtful; see the notes after them.", "structure": {"cell": {"a": 5.163, "b": 10.245, "c": 3.769}, "sites": [["Mn", "4g", 0.2071, 0.1373, 0], ["Ni", "2b", 0, 0, 0.5], ["Ni", "4g", 0.2317, 0.376, 0], ["Ni", "4h", 0.0375, 0.7541, 0.5], ["Sn", "2d", 0, 0.5, 0.5]], "relaxed_in": "r²SCAN", "starting_structure": "a guess, made by putting other elements into a known structure and scaling its cell"}, "values": {"sites": {"Mn": {"Vzz_1e21_V_per_m2": -1.46, "asymmetry": 0.17, "Vzz_axis": "at 41° to its shortest bond (to Ni)", "isotope": "55Mn", "quadrupole_coupling_size_MHz": 11.7, "highest_NQR_line_MHz": 3.49}, "Ni1": {"Vzz_1e21_V_per_m2": 1.54, "asymmetry": 0.63, "isotope": "61Ni", "quadrupole_coupling_size_MHz": 6.05, "highest_NQR_line_MHz": 3.22}, "Ni2": {"Vzz_1e21_V_per_m2": -1.5, "asymmetry": 0.62, "isotope": "61Ni", "quadrupole_coupling_size_MHz": 5.87, "highest_NQR_line_MHz": 3.12}, "Ni3": {"Vzz_1e21_V_per_m2": -0.62, "asymmetry": 0.93, "isotope": "61Ni", "quadrupole_coupling_size_MHz": 2.43, "highest_NQR_line_MHz": 1.38}, "Sn": {"Vzz_1e21_V_per_m2": -1.69, "asymmetry": 0.32}}}, "ground_state": {"method": "r²SCAN", "program": "our DFT code", "energy_above_hull_meV_per_atom": 42, "magnetic_order": "ferromagnetic"}, "notes_on_the_results": {"notes": ["By Löwdin's projections, Mn's d orbitals hold 5.65 electrons, and dxy + dx²−y² − (dxz + dyz)/2 − dz² is −0.02, with z along the axis of Vzz. These counts move charge from anions to cations, so they compare only between sites with like neighbours, and to about 0.03 electron. A positive imbalance makes Vzz more positive, but uneven p orbitals, which aren't counted, often outweigh it.", "The gradient at Ni1, Ni2 and Ni3 is less sure than the known error says. In our repeats of gradients over 0.3 × 10²¹ V/m² that passed our other checks, our DFT code's and VASP's sizes differed by over a quarter at 17 of 48 sites of Ni and 12 of 44 of Ir, against 4% of all others.", "At Ni1, Ni2, Ni3 and Sn, a coarser mesh of k-points may change the gradient by up to a quarter, or by 0.04 × 10²¹ V/m² where it is small.", "Where the asymmetry is near 1, Vzz's sign and axis say little."]}, "run_times": {"this_property": ["Our DFT code, r²SCAN single point with electric field gradients, 2 runs (16 atoms, spin-polarised): 87 s (440 k-points) and 4.1 min (980 k-points) on 16 vCPUs (Intel Xeon).", "Our DFT code, r²SCAN single point (16 atoms, 440 k-points, spin-polarised): 2.1 min on 16 vCPUs (Intel Xeon).", "Together these used 2.1 vCPU-hours."]}}